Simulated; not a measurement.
{"formula": "Na2SrP4O12", "space_group": "P4/nbm", "property": "effective masses", "method": {"name": "r²SCAN without spin–orbit coupling or phonons, as the bare bands' conductivity masses, averaged over each edge's carriers at 300 K", "program": "The DFT code and BoltzTraP2 26.3.1", "known_error": "In our tests against HSE06 with spin–orbit coupling, r²SCAN's mean masses were 8% off for the electrons of 12 semiconductors and 13% off for the holes of nine, which were mostly too light."}, "notes": ["A carrier's mass is the harmonic mean over directions.", "The distance to the next band is the least at one k-point, among the states within 0.1 eV of the edge.", "A density-of-states mass gives the effective density of states at 300 K, and can lie under the conductivity mass where a band isn't parabolic.", "The remaining notes are on the crystal's structure and ground state.", "The gap in r²SCAN is typically 20 to 30% too narrow, by our tests."], "structure": {"origin_choice": 2, "cell": {"a": 9.846, "c": 4.996}, "sites": [["Na", "4e", 0, 0, 0], ["Sr", "2a", 0.25, 0.25, 0], ["P", "8l", 0.5374, 0.25, 0.5], ["O", "8m", 0.1402, 0.8598, 0.3686], ["O", "16n", 0.0368, 0.1879, 0.272]], "relaxed_in": "r²SCAN", "starting_structure": "a measured one from the Crystallography Open Database"}, "values": {"electron_mass_mₑ": 0.51, "electron_masses_by_direction_mₑ": {"in the ab plane": 0.49, "along c": 0.56}, "electron_density_of_states_mass_mₑ": 0.51, "effective_density_of_conduction_states_at_300_K_per_cm3": 9.1e+18, "conduction_bottom_at": "Γ", "distance_to_the_next_conduction_band_eV": 1.45, "hole_mass_mₑ": 2.6, "hole_masses_by_direction_mₑ": {"in the ab plane": 3.1, "along c": 2.0}, "hole_density_of_states_mass_mₑ": 2.3, "effective_density_of_valence_states_at_300_K_per_cm3": 8.7e+19, "valence_top_at": "Γ", "distance_to_the_next_valence_band_eV": 0.07}, "ground_state": {"method": "r²SCAN", "program": "dft", "energy_above_hull_meV_per_atom": 0, "magnetic_order": "none"}, "run_times": {"this_property": ["r²SCAN single point with band energies, 5 runs (38 atoms, 24 k-points): from 17 s (bands at 21 k-points) to 61 s (bands at 320 k-points) on 16 vCPUs (AMD EPYC), summing to 2.9 min.", "BoltzTraP2, band interpolation and Boltzmann transport (38 atoms, 11 bands, 116 irreducible k-points): 5 s on 4 vCPUs (AMD EPYC).", "Together these used 47 vCPU-minutes."]}}